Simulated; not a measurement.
{"formula": "Pr2Ti2O5S2", "space_group": "I4/mmm", "property": "dielectric response", "method": {"name": "r²SCAN perturbation theory, at 0 K", "program": "our DFT code", "known_error": "In our tests against measurements, in r²SCAN, electronic permittivities over 5, in transition metals' compounds, were typically 16% too high (12 crystals); in oxides with 4f in the core, three electronic ones were within 7%."}, "notes": ["In our tests on crystals that have gaps under 1.5 eV and no Pb or Bi, the electronic permittivity was up to 40% off.", "The indices and the reflectance, at normal incidence, hold well below the gap and above the vibrations, and the polarisability is by Clausius and Mossotti's relation. A single permittivity is a mean over directions, and the single index and the reflectance follow from the mean electronic permittivity. The principal indices are listed lowest first, and the birefringence is their spread.", "Tensors have x along a and y in the plane of a and b, and a Born tensor is that of the atom at its site's listed position, with a row for each direction of the field. An element's sites are numbered in the structure's order.", "The listed frequencies are harmonic, at Γ and transverse, with each degenerate set given once. Stability away from Γ wasn't calculated.", "The remaining notes are on the crystal's structure and ground state.", "Pr is calculated as trivalent, with its 4f electrons held in the core, so their moment and levels are left out. Its PAW file is pslibrary's, regenerated with an added f projector that was set by agreement with VASP.", "Pr's filled 4f level can really lie above the anions' bands, and narrow the gap greatly.", "The gap in r²SCAN is typically 20 to 30% too narrow, by our tests."], "caution": "Some of these results are doubtful; see the notes after them.", "structure": {"cell": {"a": 3.866, "c": 23.421}, "sites": [["Pr", "4e", 0, 0, 0.3351], ["Ti", "4e", 0, 0, 0.0765], ["O", "2a", 0, 0, 0], ["O", "8g", 0, 0.5, 0.0949], ["S", "4e", 0, 0, 0.2029]], "relaxed_in": "r²SCAN", "starting_structure": "a measured one from the Crystallography Open Database"}, "values": {"static_permittivity": null, "electronic_permittivity": 6.2, "ionic_permittivity": null, "refractive_index": 2.49, "principal_refractive_indices": [2.48, 2.495, 2.495], "birefringence": 0.015, "reflectance_below_the_gap": 0.182, "electronic_polarisability_Å3_per_formula_unit": 26.5, "static_permittivity_tensor": null, "electronic_permittivity_tensor": [[6.23, 0, 0], [0, 6.23, 0], [0, 0, 6.15]], "born_charges_e": [{"site": "Pr", "mean": 3.84, "tensor": [[4.03, 0, 0], [0, 4.03, 0], [0, 0, 3.44]]}, {"site": "Ti", "mean": 6.62, "tensor": [[6.38, 0, 0], [0, 6.38, 0], [0, 0, 7.09]]}, {"site": "O1", "mean": -3.3, "tensor": [[-0.81, 0, 0], [0, -0.81, 0], [0, 0, -8.27]]}, {"site": "O2", "mean": -3.15, "tensor": [[-2.05, 0, 0], [0, -5.36, 0], [0, 0, -2.03]]}, {"site": "S", "mean": -2.51, "tensor": [[-2.6, 0, 0], [0, -2.6, 0], [0, 0, -2.33]]}], "infrared_active_frequencies_cm-1": [46, 166, 194, 210, 238, 254, 431, 472, 889], "permittivity_that_each_adds": null, "other_optical_frequencies_cm-1": [62, 63, 119, 212, 268, 274, 295, 308, 355, 470, 574], "highest_polar_longitudinal_frequency_cm-1": 1027}, "ground_state": {"method": "r²SCAN", "program": "our DFT code", "energy_above_hull_meV_per_atom": 0, "magnetic_order_without_4f_moments": "none"}, "notes_on_the_results": {"notes": ["The least direct gap is only 1.23 eV in r²SCAN, whose gaps are usually too narrow, so the electronic permittivity and the figures that grow with it may be too large. In our tests r²SCAN's ε∞ was 7% above measurement in GaAs, but 29% in Cu₂O, whose band edge has d states.", "The static permittivity is too unsure to count as a result. It rests on a polar vibration so soft, at 46 cm⁻¹, that a small error in the forces would change it by more than a fifth. As calculated, the static permittivity would be 436 in the plane of a and b and 23.3 along c, with a mean of 298. The polar vibrations' mean frequency, weighted by what each adds and taken over inverse squares, is only roughly 47 cm⁻¹.", "The lowest optical vibration's kinetic energy is 74% Ti and 14% O, and the highest one's 88% O and 10% Ti.", "The structure's symmetry forbids piezoelectricity."]}, "run_times": {"this_property": ["Our DFT code, r²SCAN DFPT Γ-point phonons, permittivity and Born charges with their ground state (11 atoms, 128 k-points, 512-point k-mesh for the field's response in a reduced basis, 1,536-point k-mesh for the sum of the electric susceptibility): 8.4 min on 16 vCPUs (AMD EPYC)."]}}